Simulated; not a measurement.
{"formula": "C15H12ClN3O4", "space_group": "Cc", "property": "band gap", "method": {"name": "HSE06, without phonons or spin–orbit coupling, but for the values that name the coupling", "program": "dft", "known_error": ""}, "notes": ["HSE06's band edges were sought on its k-mesh, at points where the ground state's bands lie at or near their edges, and where its own levels pointed to a narrower gap. So a place that symmetry doesn't fix is usually taken from those bands, and is only rough.", "Coordinates of k are in the reciprocal axes of the conventional cell."], "structure": {"cell": {"a": 11.045, "b": 13.447, "c": 9.272, "beta": 97.65}, "sites": [["C", "4a", 0, 0.0622, 0], ["C", "4a", 0.0739, 0.2451, 0.8943], ["C", "4a", 0.0911, 0.1547, 0.8251], ["C", "4a", 0.1102, 0.3334, 0.8342], ["C", "4a", 0.1461, 0.1537, 0.6973], ["C", "4a", 0.1619, 0.3331, 0.7048], ["C", "4a", 0.1788, 0.2417, 0.6377], ["C", "4a", 0.1967, 0.4222, 0.6265], ["C", "4a", 0.2812, 0.3313, 0.2006], ["C", "4a", 0.3194, 0.1491, 0.1694], ["C", "4a", 0.3264, 0.2479, 0.1228], ["C", "4a", 0.3592, 0.0694, 0.0921], ["C", "4a", 0.3767, 0.2639, -0.0057], ["C", "4a", 0.4077, 0.0867, 0.9648], ["C", "4a", 0.4152, 0.1844, 0.918], ["H", "4a", 0.0339, 0.2478, 0.9948], ["H", "4a", 0.0629, 0.0856, 0.0946], ["H", "4a", 0.0966, 0.4025, 0.8902], ["H", "4a", 0.1598, 0.0828, 0.6463], ["H", "4a", 0.2192, 0.2418, 0.5376], ["H", "4a", 0.218, 0.4874, 0.3142], ["H", "4a", 0.2595, 0.3204, 0.3108], ["H", "4a", 0.3539, -0.0055, 0.1333], ["H", "4a", 0.3837, 0.3387, 0.954], ["H", "4a", 0.4405, 0.0265, 0.9034], ["H", "4a", 0.4191, 0.3905, 0.4898], ["H", "4a", 0.4727, 0.5147, 0.5125], ["O", "4a", 0.0574, 0.0652, 0.871], ["O", "4a", 0.2005, 0.4193, 0.494], ["O", "4a", 0.4772, 0.2907, 0.7475], ["O", "4a", 0.4905, 0.1324, 0.7102], ["N", "4a", 0.2265, 0.4932, 0.2055], ["N", "4a", 0.2657, 0.4149, 0.1337], ["N", "4a", 0.4646, 0.2039, 0.7832], ["Cl", "4a", 0.2581, 0.1221, 0.3267]], "relaxed_in": "r²SCAN+rVV10", "starting_structure": "a measured one from the Crystallography Open Database"}, "values": {"band_gap_eV": 2.87, "gap_type": "indirect, but nearly direct", "valence_top_at": "near k = (0.26, 0, 0.46)", "conduction_bottom_at": "near k = (0.55, 0, −0.55)", "least_direct_gap_eV": 2.89, "least_direct_gap_at": "near k = (0.41, 0, 0.44)", "band_gap_with_spin_orbit_eV": 2.87}, "ground_state": {"method": "r²SCAN+rVV10", "program": "dft", "energy_above_hull_meV_per_atom": 389, "band_gap_eV": 2.06, "magnetic_order": "none"}, "notes_on_the_results": {"notes": ["At their nearest, the two edges' k-points lie 0.17 Å⁻¹ apart.", "Spin–orbit coupling doesn't change the gap in r²SCAN on this structure, and so is taken not to change HSE06's.", "The remaining notes are on the crystal's structure and ground state.", "Its volume ends 8% smaller than in the measured structure from which it began. The calculation leaves out thermal and zero-point expansion."]}, "run_times": {"this_property": ["HSE06 single point with band energies (70 atoms, 18 k-points, bands at 7 k-points): 75 s on 32 vCPUs (Intel Xeon).", "r²SCAN single point, 2 runs (70 atoms): 15 s (18 k-points) and 34 s (60 k-points) on 16 vCPUs (Intel Xeon).", "r²SCAN single point with band energies, 3 runs (70 atoms, 18 k-points): from 29 s (bands at 11 k-points) to 64 s (bands at 47 k-points) on 16 vCPUs (Intel Xeon), summing to 2.6 min.", "r²SCAN+SOC single point with band energies (70 atoms, 18 k-points, with a search for the band edges over many further k-points): 4.6 min on 16 vCPUs (Intel Xeon).", "Together these used 2.8 vCPU-hours.", "Of these, the runs added for a study of the band edges with spin–orbit coupling (methods run: r²SCAN, r²SCAN+SOC) used 2.2 vCPU-hours.", "A calculation may also rest on runs that weren't added for it."]}}